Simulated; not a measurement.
{"series": "On AlN(0001), with three F for every four top Al atoms, one Al atom takes one OCH₃ after another", "what_changes": "their number", "about": "These values are gathered from the members' own records, and the series may have further members that aren't given here. A pair of members is compared in the methods that have both. The methods disagree on it if two put it in opposite orders, each by more than any stated margin, and it's otherwise too close to tell if one is within that margin. Signs are counted likewise. A percentage is null where the mean size is within the margin. Agreement between methods doesn't show that they're right.", "quantities": [{"quantity": "the energy to take up the last ligand from its acid, in eV", "methods_and_checks": ["A model of a step in thermal atomic layer etching. Materials and reagents are varied systematically, so this pair needn't be a known or workable etch. Each value is the energy of its equation's right side less the left, so a large positive one is a very unfavourable step. What isn't in square brackets is a gas. Each gas is the one written molecule, though some would condense or form dimers, as those of Al and Ga do strongly. Plane-wave PAW DFT, with no zero-point terms. Learned potentials proposed the structures, r²SCAN+rVV10 converged them, and any other method is a single point on those. RPBE has no dispersion term, so can put a state that dispersion binds, as it does a large adsorbed molecule, far too high. This sort missed our check against the temperatures at which chlorosilanes and TiCl₄ begin to etch fluoride powders, which tests only an order. Over 17 cases, the energy of an atom's whole removal from one flat face in r²SCAN+rVV10 put 28 of 38 like pairs (74%) in the measured order, where the mark was 75% and chance gives 50%. Those cases rest on seven slabs, and no other ligand or sort of surface was tested. With two or more ligands on the atom, one search alone can miss a far lower form. "], "members": [{"member": "1", "note": "[surface] + CH₃OH → [Al with 1 OCH₃] + HF. With 1 OCH₃, 6 of the surface's own F have gone to new sites, and that state's energy includes this, on which the methods can differ much. Its own record lists a doubt.", "r²SCAN+rVV10": -0.2, "HSE06-D3(BJ)": -0.39, "rev-vdW-DF2": -0.16, "RPBE": -0.03, "ωB97M-V": -0.11}, {"member": "2", "note": "[Al with 1 OCH₃] + CH₃OH → [Al with 2 OCH₃] + HF. With 1 OCH₃, 6 of the surface's own F have gone to new sites, and that state's energy includes this, on which the methods can differ much. With 2 OCH₃, 4 of the surface's own F have gone to new sites, and that state's energy includes this, on which the methods can differ much. By a learned potential, the surface with 2 OCH₃ on its Al atom and 2 F fewer is metastable by about 0.3 eV. Its own record lists a doubt.", "r²SCAN+rVV10": -0.03, "HSE06-D3(BJ)": -0.1, "rev-vdW-DF2": -0.08, "RPBE": 0.34, "ωB97M-V": -0.14}, {"member": "3", "note": "[Al with 2 OCH₃] + CH₃OH → [Al with 3 OCH₃] + HF. With 2 OCH₃, 4 of the surface's own F have gone to new sites, and that state's energy includes this, on which the methods can differ much. With 3 OCH₃, 1 of the surface's own F has gone to a new site, and that state's energy includes this, on which the methods can differ much. By a learned potential, the surface with 3 OCH₃ on its Al atom and 3 F fewer is metastable by about 0.9 eV. Its own record lists a doubt.", "r²SCAN+rVV10": 0.1, "HSE06-D3(BJ)": 0.02, "rev-vdW-DF2": 0.09, "RPBE": 0.52, "ωB97M-V": 0.03}], "agreement": {"margin": 0.03, "all methods but RPBE": {"on_each_member's_sign": {"agree": 1, "disagree": 0, "too_close_to_tell": 2}, "on_each_pair's_order": {"agree": 2, "disagree": 0, "too_close_to_tell": 1}}, "all methods": {"on_each_member's_sign": {"agree": 0, "disagree": 1, "too_close_to_tell": 2}, "on_each_pair's_order": {"agree": 2, "disagree": 0, "too_close_to_tell": 1}}, "HSE06-D3(BJ) against r²SCAN+rVV10": {"on_each_member's_sign": {"agree": 1, "disagree": 0, "too_close_to_tell": 2}, "on_each_pair's_order": {"agree": 3, "disagree": 0}, "mean_difference": -0.113, "mean_absolute_difference_as_percent_of_the_mean_size": 103.0, "mean_absolute_difference_in_changes_between_members_as_percent_of_their_mean_size": 40.0}, "rev-vdW-DF2 against r²SCAN+rVV10": {"on_each_member's_sign": {"agree": 2, "disagree": 0, "too_close_to_tell": 1}, "on_each_pair's_order": {"agree": 3, "disagree": 0}, "mean_difference": -0.00667, "mean_absolute_difference_as_percent_of_the_mean_size": 30.3, "mean_absolute_difference_in_changes_between_members_as_percent_of_their_mean_size": 30.0}, "ωB97M-V against r²SCAN+rVV10": {"on_each_member's_sign": {"agree": 1, "disagree": 0, "too_close_to_tell": 2}, "on_each_pair's_order": {"agree": 2, "disagree": 0, "too_close_to_tell": 1}, "mean_difference": -0.03, "mean_absolute_difference_as_percent_of_the_mean_size": 81.8, "mean_absolute_difference_in_changes_between_members_as_percent_of_their_mean_size": 66.7}, "RPBE against r²SCAN+rVV10": {"on_each_member's_sign": {"agree": 1, "disagree": 0, "too_close_to_tell": 2}, "on_each_pair's_order": {"agree": 3, "disagree": 0}, "mean_difference": 0.32, "mean_absolute_difference_as_percent_of_the_mean_size": 290.9, "mean_absolute_difference_in_changes_between_members_as_percent_of_their_mean_size": 83.3}}}, {"quantity": "the energy to take up the last ligand from another reagent, in eV", "methods_and_checks": ["A model of a step in thermal atomic layer etching. Materials and reagents are varied systematically, so this pair needn't be a known or workable etch. Each value is the energy of its equation's right side less the left, so a large positive one is a very unfavourable step. What isn't in square brackets is a gas. Each gas is the one written molecule, though some would condense or form dimers, as those of Al and Ga do strongly. Plane-wave PAW DFT, with no zero-point terms. Learned potentials proposed the structures, r²SCAN+rVV10 converged them, and any other method is a single point on those. RPBE has no dispersion term, so can put a state that dispersion binds, as it does a large adsorbed molecule, far too high. This sort missed our check against the temperatures at which chlorosilanes and TiCl₄ begin to etch fluoride powders, which tests only an order. Over 17 cases, the energy of an atom's whole removal from one flat face in r²SCAN+rVV10 put 28 of 38 like pairs (74%) in the measured order, where the mark was 75% and chance gives 50%. Those cases rest on seven slabs, and no other ligand or sort of surface was tested. With two or more ligands on the atom, one search alone can miss a far lower form. "], "members": [{"member": "1", "note": "[surface] + Si(CH₃)₃(OCH₃) → [Al with 1 OCH₃] + SiF(CH₃)₃. With 1 OCH₃, 6 of the surface's own F have gone to new sites, and that state's energy includes this, on which the methods can differ much. Its own record lists a doubt.", "r²SCAN+rVV10": -0.75, "HSE06-D3(BJ)": -0.9, "rev-vdW-DF2": -0.66, "RPBE": -0.64, "ωB97M-V": -0.63}, {"member": "2", "note": "[Al with 1 OCH₃] + Si(CH₃)₃(OCH₃) → [Al with 2 OCH₃] + SiF(CH₃)₃. With 1 OCH₃, 6 of the surface's own F have gone to new sites, and that state's energy includes this, on which the methods can differ much. With 2 OCH₃, 4 of the surface's own F have gone to new sites, and that state's energy includes this, on which the methods can differ much. By a learned potential, the surface with 2 OCH₃ on its Al atom and 2 F fewer is metastable by about 0.3 eV. Its own record lists a doubt.", "r²SCAN+rVV10": -0.58, "HSE06-D3(BJ)": -0.61, "rev-vdW-DF2": -0.58, "RPBE": -0.27, "ωB97M-V": -0.65}, {"member": "3", "note": "[Al with 2 OCH₃] + Si(CH₃)₃(OCH₃) → [Al with 3 OCH₃] + SiF(CH₃)₃. With 2 OCH₃, 4 of the surface's own F have gone to new sites, and that state's energy includes this, on which the methods can differ much. With 3 OCH₃, 1 of the surface's own F has gone to a new site, and that state's energy includes this, on which the methods can differ much. By a learned potential, the surface with 3 OCH₃ on its Al atom and 3 F fewer is metastable by about 0.9 eV. Its own record lists a doubt.", "r²SCAN+rVV10": -0.45, "HSE06-D3(BJ)": -0.49, "rev-vdW-DF2": -0.41, "RPBE": -0.1, "ωB97M-V": -0.48}], "agreement": {"margin": 0.03, "all methods but RPBE": {"on_each_member's_sign": {"agree": 3, "disagree": 0}, "on_each_pair's_order": {"agree": 2, "disagree": 0, "too_close_to_tell": 1}}, "all methods": {"on_each_member's_sign": {"agree": 3, "disagree": 0}, "on_each_pair's_order": {"agree": 2, "disagree": 0, "too_close_to_tell": 1}}, "HSE06-D3(BJ) against r²SCAN+rVV10": {"on_each_member's_sign": {"agree": 3, "disagree": 0}, "on_each_pair's_order": {"agree": 3, "disagree": 0}, "mean_difference": -0.0733, "mean_absolute_difference_as_percent_of_the_mean_size": 12.4, "mean_absolute_difference_in_changes_between_members_as_percent_of_their_mean_size": 40.0}, "rev-vdW-DF2 against r²SCAN+rVV10": {"on_each_member's_sign": {"agree": 3, "disagree": 0}, "on_each_pair's_order": {"agree": 3, "disagree": 0}, "mean_difference": 0.0433, "mean_absolute_difference_as_percent_of_the_mean_size": 7.3, "mean_absolute_difference_in_changes_between_members_as_percent_of_their_mean_size": 30.0}, "ωB97M-V against r²SCAN+rVV10": {"on_each_member's_sign": {"agree": 3, "disagree": 0}, "on_each_pair's_order": {"agree": 2, "disagree": 0, "too_close_to_tell": 1}, "mean_difference": 0.00667, "mean_absolute_difference_as_percent_of_the_mean_size": 12.4, "mean_absolute_difference_in_changes_between_members_as_percent_of_their_mean_size": 63.3}, "RPBE against r²SCAN+rVV10": {"on_each_member's_sign": {"agree": 3, "disagree": 0}, "on_each_pair's_order": {"agree": 3, "disagree": 0}, "mean_difference": 0.257, "mean_absolute_difference_as_percent_of_the_mean_size": 43.3, "mean_absolute_difference_in_changes_between_members_as_percent_of_their_mean_size": 80.0}}}]}